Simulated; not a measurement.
{"fragment": "BH3", "formula": "BH3", "covered_by": "hfac*, 3 in the cell, or 1.7 a nm²", "abbreviations": {"hfac": "hexafluoroacetylacetonate, C5HO2F6"}, "face": "Rh(211)", "about": "Part of a network of reactions for the thermal atomic layer deposition of Rh on itself. The slab was cut from the crystal at rev-vdW-DF2's lattice (a = 3.811 Å), and is 8.4 Å thick, with its lowest 50% of atoms held. It has (111) terraces three atoms wide, between (100) steps. In rev-vdW-DF2's tests of this slab with Cl, CO and an adatom, a finer k-mesh than the energies' moved an energy of adsorption by up to 0.02 eV (1.3%), a wider cell (where the site was the same) by 0.006 eV (0.4%), and more held layers by 0.03 eV (1.7%), where the percentages are of those energies' mean size. The clean slab has no moment in rev-vdW-DF2, but r²SCAN+rVV10 has a magnetic state that is 2 meV an atom lower, which isn't used.", "method": "Plane-wave PAW DFT in our DFT code. rev-vdW-DF2 made the structures and vibrations, from starts that learned potentials proposed, and r²SCAN+rVV10, optB88-vdW and RPBE are single points on those structures. optB88-vdW is close kin to rev-vdW-DF2, so their agreement shows little. RPBE has no dispersion, so it binds large fragments too weakly, to the slab and to each other. A star marks what is adsorbed. Energies are electronic, with no zero-point energy unless they say so. PET-MAD ran with D3 dispersion. The slab is Rh120, with its lowest 60 atoms held, in a cell of 1.78 nm² by 27.5 Å, with a dipole correction. Its k-mesh is 2×2 shifted for structures and 2×2 shifted for energies, which are extrapolated from a Gaussian smearing of 0.2 eV. Each energy had a search for lower electronic states. rev-vdW-DF2's also tested for a magnet, and the other methods have spin only where it found one. In a bond or a structure the slab's atoms are marked (s) and the layer's (l), and z is from the slab's highest atom under the layer alone. Atoms count as bonded within 1.22 times the sum of their covalent radii plus 0.1 Å, and hollows of different stacking aren't told apart. Wavenumbers are with the slab held still, so by the reduced mass the stretch of a bond to one of its atoms is too low, by up to about half where that atom is much the lighter. The layer is held still too, so the stretch of a heavy atom's bond to one of its light atoms can be several times too low. The layer's copies are spectators, and whatever the equation names is added to them. Every structure has that same count, which stay whole on the slab but are arranged anew, and its energy is taken against the layer alone, as its own search arranged it, which needn't be the lowest way. What is added can squeeze the spectators into the rest of a small cell, which can cost more than on a wide face at this coverage. Only a metal atom that is added, bare or in a complex, may bond to spectators, and not if one of its ligands is their like. Any other bond to one counts as another species, and so as another step. Whether such a layer would form, or last at a process's temperature, isn't tested here.", "the_layer_alone_in_rev-vdW-DF2": {"copies_by_their_bonds": {"C to 1 Rh (×2); O to 1 Rh (×2)": 3}}, "known_errors": ["Against 9 binding energies of H, O and small molecules on Ru, Rh and Ir, derived from measurements, the mean absolute error was 0.33 eV (29% of the mean size) in rev-vdW-DF2, 0.49 (43%) in r²SCAN+rVV10, 0.33 (29%) in optB88-vdW and 0.29 (25%) in RPBE. In rev-vdW-DF2, all of them were too strong. RPBE's error is mostly that of NH₃ and two alkanes, which it binds too weakly or not at all. In rev-vdW-DF2, 7 differences between them of over 0.2 eV (0.61 on average) were 25% off, and 100% had the right sign. So rev-vdW-DF2 missed our pass mark (0.2 eV and 25%, with differences under 50% off and 85% right in sign). Trends between faces are barely tested. No measured case had a halogen, a precursor or a large ligand, or was on Mo or a compound.", "That check is of clean faces. Among spectators only two values were checked, water's binding among O on Ru and CO's barrier to burning among O on Rh (with 0.44 of a layer, against the measured 0.5), and the mean absolute error was 0.18 eV (20% of the mean size) in rev-vdW-DF2, 0.33 (37%) in r²SCAN+rVV10, 0.18 (21%) in optB88-vdW and 0.27 (30%) in RPBE. These are too few for a pass.", "A lower arrangement may exist. A fragment that is no step's reactant has seldom had such a start.", "Of 161 random states and tops on covered faces, a search twice as long from another seed found one lower by over 0.1 eV for 29 (18%), by 1.12 eV at most, and only a higher one for 25. It found one for 1 of the 2 that had none.", "In 14 random cases with no spin in the narrower cells, VASP's r²SCAN+rVV10 gave the saddles' heights over their two ends within 0.008 eV of this program's on average (1.0% of their mean size), and 0.04 eV at worst."], "search": "The learned potential PET-MAD relaxed 66 starts, and then 32 changes to the lowest. Some were set aside, as it broke up (11 starts); it bonded to a spectator (3 starts). Another learned potential relaxed the lowest again. DFT relaxed 4 of the proposed structures.", "reaction": "BH3(g) → BH3*", "its_energy_eV": {"covered": {"rev-vdW-DF2": -2.69, "r²SCAN+rVV10": -2.98, "optB88-vdW": -2.49, "RPBE": -2.05, "range": "0.93 eV, 36% of their mean size (0.49 eV without RPBE)", "signs": "agree"}, "clean": {"rev-vdW-DF2": -2.74, "r²SCAN+rVV10": -3.06, "optB88-vdW": -2.51, "RPBE": -2.15}}, "rise_from_the_clean_face_eV": {"rev-vdW-DF2": 0.04, "r²SCAN+rVV10": 0.08, "optB88-vdW": 0.03, "RPBE": 0.1, "range": "0.07 eV, of values near zero (0.05 eV without RPBE)", "signs": "too near zero to tell"}, "in_rev-vdW-DF2": {"bonded": "B to 3 Rh; H to 1 Rh (×3)", "bonded_on_the_clean_face": "B to 3 Rh; H to 1 Rh (×3)", "bonds_to_the_slab_Å": {"B1–Rh(s)": [2.1, 2.1, 2.15], "H2–Rh(s)": [1.82], "H3–Rh(s)": [1.82], "H4–Rh(s)": [1.82]}, "own_bonds_Å": {"B1–H2": 1.31, "B1–H3": 1.31, "B1–H4": 1.31}, "bader_charge_e": -0.04, "bader_charges_e": {"B1": 1.08, "H2": -0.37, "H3": -0.38, "H4": -0.38}, "work_function_eV": {"the_layer_alone": 5.8, "with_it": 5.78}, "wavenumbers_cm-1": "328 380 458 464 658 703 892 915 1231 1804 1864 1870", "to_the_nearest_spectators_Å": ["H2–F(l) 2.54", "H4–F(l) 3.29", "H3–O(l) 3.30"], "structure_Å": "B1 0.00 0.00 1.06; H2 -1.29 -0.24 1.06; H3 0.67 -0.97 1.64; H4 0.26 1.15 1.64; Rh(s) -1.13 -0.23 -0.75; Rh(s) 0.81 1.60 -0.04; Rh(s) 1.36 -1.17 -0.04; F(l) -3.30 -1.07 2.37; F(l) 2.91 2.41 3.12; O(l) 1.62 -4.10 2.00"}, "notes": ["Some of the clean face's values are from a cell of another width."], "run_times": ["a search for a fragment's layers with the learned potential PET-MAD (218 atoms): 7,872 s on 16 vCPUs (AMD EPYC).", "anneals by molecular dynamics, and relaxations with a learned potential, and not DFT (162 atoms): 142 s on one shared H100.", "relaxations with a learned potential, and not DFT, 2 runs (162 to 166 atoms): 3 s each on one shared H100.", "rev-vdW-DF2 relaxation of a slab in our DFT code, 9 runs (162 to 166 atoms): 321 to 1,045 s each on 16 vCPUs (AMD EPYC, Intel Xeon).", "rev-vdW-DF2 single point on a slab in our DFT code, with a search for lower electronic states, 3 runs (162 to 166 atoms): 86 to 1,658 s each on 16 vCPUs (AMD EPYC, Intel Xeon).", "a search for a fragment's poses with the learned potential PET-MAD (124 atoms): 237 s on 16 vCPUs (AMD EPYC).", "a search for a fragment's poses among spectators with the learned potential PET-MAD (166 atoms): 753 s on 16 vCPUs (AMD EPYC).", "r²SCAN+rVV10 single point on a slab in our DFT code, with a search for lower electronic states, 2 runs (162 to 166 atoms): 538 to 1,351 s each on 16 vCPUs (AMD EPYC, Intel Xeon).", "optB88-vdW single point on a slab in our DFT code, with a search for lower electronic states, 2 runs (162 to 166 atoms): 134 to 151 s each on 16 vCPUs (AMD EPYC).", "RPBE single point on a slab in our DFT code, with a search for lower electronic states, 2 runs (162 to 166 atoms): 92 to 420 s each on 16 vCPUs (AMD EPYC, Intel Xeon).", "rev-vdW-DF2 force constants of an adsorbate by finite differences in our DFT code (166 atoms): 1,389 s on 16 vCPUs (AMD EPYC)."]}